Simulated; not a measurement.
{"formula": "KPuIrO6", "space_group": "Imma", "property": "relaxed structure and formation energy", "method": {"name": "r²SCAN+U (U = 1 eV on Pu)", "program": "dft", "known_error": "On 18 oxides and halides of Np and Pu in our tests, each left out of the fit of its elements' energies, it missed measured formation enthalpies by 0.04 eV per atom on average, but, partly against estimated enthalpies, it put some halides 0.05 to 0.27 too low."}, "notes": ["A learned potential took the relaxation's first steps, and DFT finished it. No distortion of lower symmetry was looked for, except any that an order of spins or orbitals brings, so the crystal may be unstable against one.", "The values with spin–orbit coupling rest on a further run, with no atom moved and the spins started along c. All the others leave it out.", "The hull is built from a list of measured and predicted phases of these elements, in the same method. Most of those were relaxed by a learned potential and then loosely by DFT, which in a few left the potential's cell as it was.", "The energies of the metals with a U, and of O₂, F₂ and Cl₂, each have a shift that is fitted to measured formation enthalpies.", "The density takes Pu's mass number as 244.", "The states at the Fermi level are averaged over about 0.1 eV.", "A label such as O1 counts that element's sites, in the structure's order.", "The formation energy is relative to bcc K, Pu's fitted energy, fcc Ir and O₂'s fitted energy.", "Our list of phases has no other structure of this formula, so none was compared.", "The moments on plutonium are the spins alone, without the orbital moment, which opposes the spin and is usually as large or larger. The real moments on plutonium, and their order, may be quite different, or they may vanish.", "Plutonium has no stable isotope, so this crystal is radioactive.", "The formation energy isn't corrected for spin–orbit coupling.", "The magnetic orders were compared without spin–orbit coupling, which is strong on Ir, and can change which is lowest.", "r²SCAN+U can choose the wrong magnetic order, or give one to a crystal that really has none."], "caution": "Some of these results are doubtful; see the notes after them.", "values": {"formation_energy_eV_per_atom": -1.826, "energy_above_hull_meV_per_atom": 129, "band_gap_eV": 0.0, "states_at_fermi_level_per_eV_per_atom": 0.17, "unenhanced_sommerfeld_coefficient_mJ_per_K2_per_mol_of_atoms": 0.41, "density_g_per_cm3": 6.44, "volume_Å3_per_atom": 16.38, "magnetic_order": "ferrimagnetic", "kind_of_order_is_decided_in_this_method": true, "net_moment_μB_per_formula_unit": 0.72, "band_gap_with_spin_orbit_eV": 0.0, "states_at_fermi_level_with_spin_orbit_per_eV_per_atom": 0.18, "dimensions_of_bonding": 3, "is_polar": false, "nearest_neighbours_Å": {"Ir–O": 1.89, "Pu–O": 2.06, "K–O": 2.86}, "neighbours": {"K": "9 O (1 at 2.86, 4 at 3.27 and 4 at 3.32 Å) [3 more O at 3.60 to 3.67 Å]", "Pu": "6 O (4 at 2.06 and 2 at 2.10 Å) [PuO₆ octahedron, angles 87 to 93°]", "Ir": "6 O (2 at 1.89 and 4 at 1.94 Å) [IrO₆ octahedron, angles 87 to 93°]", "O1": "2 Ir at 1.89 Å (145° apart) and 1 K at 2.86 Å", "O2": "2 Pu at 2.10 Å (137° apart)", "O3": "1 Ir at 1.94 Å, 1 Pu at 2.06 Å and 2 K at 3.27 and 3.32 Å"}, "shortest_distances_of_other_pairs_Å": {"Ir–Ir": 3.6, "Pu–Ir": 3.73, "K–Ir": 3.87, "Pu–Pu": 3.91}, "lowest_mixture_of_other_formulas": [{"formula": "K2Ir3O9", "space_group": "I23", "share_of_atoms": 0.518, "formation_energy_eV_per_atom": -1.2, "structure_is_by_analogy": true}, {"formula": "PuO2", "space_group": "Fm-3m", "share_of_atoms": 0.222, "formation_energy_eV_per_atom": -3.613, "structure_is_from": "the Materials Project"}, {"formula": "K2Pu2O7", "space_group": "P-1", "share_of_atoms": 0.204, "formation_energy_eV_per_atom": -2.598, "structure_is_by_analogy": true}, {"formula": "O2", "share_of_atoms": 0.056}], "energy_above_that_mixture_meV_per_atom": 129}, "structure": {"cell": {"a": 7.194, "b": 7.816, "c": 10.484}, "sites": [["K", "4e", 0, 0.25, 0.5768], ["Pu", "4a", 0, 0, 0], ["Ir", "4c", 0.25, 0.25, 0.25], ["O", "4e", 0, 0.25, 0.3039], ["O", "4e", 0, 0.25, 0.9269], ["O", "16j", 0.2082, 0.0733, 0.1229]], "relaxed_in": "r²SCAN+U (U = 1 eV on Pu)", "before_relaxation": {"source": "a calculated one from the Alexandria database", "space_group": "Imma", "cell": {"a": 7.242, "b": 7.794, "c": 10.529}, "sites": [["K", "4e", 0, 0.25, 0.6002], ["Pu", "4a", 0, 0, 0], ["Ir", "4c", 0.25, 0.25, 0.25], ["O", "4e", 0, 0.25, 0.3124], ["O", "4e", 0, 0.25, 0.9242], ["O", "16j", 0.2005, 0.0675, 0.1236]]}}, "notes_on_the_results": {"notes": ["Through its 6 O, Pu shares corners with 2 Pu (Pu–O–Pu 137°) and 4 Ir. Through its 6 O, Ir shares corners with 4 Pu and 2 Ir (Ir–O–Ir 145°). That count leaves out K.", "Occupations of the f shells' natural orbitals, out of 1 for each spin, with U = 1 eV on Pu: Pu, majority 0.99, 0.92, 0.62, 0.54, 0.28, 0.25, 0.18 and minority 0.25, 0.24, 0.20, 0.14, 0.11, 0.09, 0.00. These 5f orbitals are found without spin–orbit coupling, which would mix them, so the real states are combinations of them.", "The electrons with a U may settle in several states, and this is the lowest that a search found in this cell.", "It has no gap, as the valence and conduction bands overlap, by at least 0.58 eV.", "With spin–orbit coupling it has no gap, as the valence and conduction bands, of both spins together, overlap by at least 0.12 eV. Without it there is none, as they overlap by at least 0.26 eV. The two overlaps come from different k-points, so a change in them needn't all be the coupling's.", "The crystal comes out as a metal with its U, which suits insulators: a U favours moments, and an order of charges or orbitals that would open a gap can be missed."]}, "run_times": {"relaxation_and_ground_state": ["The learned potential PET-OMat, first guess at the structure, which DFT may not use (18 atoms): 8 s on 4 vCPUs (Intel Xeon).", "r²SCAN+U single point, 17 runs (18 atoms): from 41 s (3×3×3 k-mesh, spin-polarised, light settings) to 2.9 min (45 k-points, spin-polarised) on 4 vCPUs (Intel Xeon), summing to 26 min.", "r²SCAN+U single point, 15 runs (spin-polarised): from 47 s (18 atoms, 5×5×5 k-mesh, light settings) to 5.2 min (18 atoms, 336 k-points) on 16 vCPUs (Intel Xeon), summing to 35 min.", "r²SCAN+U search for the lowest filling of the orbitals, 2 runs (18 atoms, 2×2×2 k-mesh, spin-polarised, light settings): 48 to 49 s each on 4 vCPUs (Intel Xeon).", "r²SCAN+U relaxation, 2 runs (18 atoms, 144 k-points, spin-polarised): 4.7 min (10 steps) and 25 min (17 steps) on 16 vCPUs (Intel Xeon).", "r²SCAN+U single point with band energies, 3 runs (18 atoms, 7×7×7 k-mesh, spin-polarised): from 87 s (bands at 30 k-points) to 3.3 min (bands at 153 k-points) on 16 vCPUs (Intel Xeon), summing to 7.5 min.", "r²SCAN+U single point with density of states (18 atoms, 4×4×4 k-mesh, 8×8×8 k-mesh for the density of states, spin-polarised): 53 s on 16 vCPUs (Intel Xeon).", "r²SCAN+U+SOC single point with density of states (18 atoms, 4×4×4 k-mesh, 8×8×8 k-mesh for the density of states): 6.2 min on 16 vCPUs (Intel Xeon).", "r²SCAN+U+SOC single point with band energies (18 atoms, 4×4×4 k-mesh, bands at 15 k-points): 3.5 min on 16 vCPUs (Intel Xeon).", "Together these used 24 vCPU-hours."]}}